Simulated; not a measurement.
{"formula": "LaCuSb", "space_group": "P-6m2", "property": "optical response and colour of a metal", "method": {"name": "r²SCAN", "program": "dft", "known_error": "In our tests on 21 metals, its reflectance near 633 nm missed the measured one by 4 percentage points in the median, but by 19 to 28 in copper, TiN and AuAl₂, and in an earlier test by 38 in VN."}, "notes": ["The spectrum is that of independent particles, without local fields or spin–orbit coupling. The free electrons' damping isn't calculated, but taken as 0.1 eV. The transitions between bands are smeared by 0.1 eV, and their lifetimes, which would smooth peaks and dips, are left out.", "A reflectance is a flat surface's at normal incidence, and the colour is that of its mirror reflection in daylight. They and ε are means over polarisations. The film is free-standing and has that mean ε, and the sunlight is AM1.5G. The sphere is far smaller than the wavelength, and a value for a range is a mean over photon energy. The dip is the lowest clear local minimum from 390 to 750 nm, and its place is only rough.", "r²SCAN puts the filled d bands of Cu too high, so any transitions from them begin too low, in a true metal by some tenths of an eV. r²SCAN misplaces the f levels of La, so the transitions from or to them are unreliable.", "The lowest plasmon is taken as the first energy at which ε₁ rises through zero with an ε₂ under 2, or under 5 if that zero is sharp. The strongest peak of energy loss can lie far higher."], "caution": "The crystal's structure or ground state is in some doubt; see the notes after the results.", "structure": {"cell": {"a": 4.41, "c": 4.434}, "sites": [["La", "1a", 0, 0, 0], ["Cu", "1d", "1/3", "2/3", 0.5], ["Sb", "1f", "2/3", "1/3", 0.5]], "relaxed_in": "r²SCAN", "starting_structure": "a calculated one from the Alexandria database"}, "values": {"unscreened_plasma_energy_of_free_electrons_eV": 3.16, "least_unscreened_plasma_energy_over_polarisations_eV": 2.83, "polarisation_of_plasmon_and_onset": "across c", "lowest_plasmon_eV": 0.75, "interband_onset_eV": 1.04, "width_of_clear_window_above_plasmon_eV": 0.3, "reflectance_percent": {"450 nm": 39, "550 nm": 37, "633 nm": 46, "650 nm": 48}, "permittivity_at_633_nm": {"ε1": 2.2, "ε2": 15}, "dip_in_reflectance": {"wavelength_nm": 520, "reflectance_percent": 36}, "interband_ε2": {"0.5 eV": 0.0, "0.75 eV": 0.02, "1 eV": 0.5, "1.25 eV": 8.8, "1.5 eV": 18, "2 eV": 13, "3 eV": 14, "5 eV": 9.6}, "colour_CIELAB": {"L*": 68, "a*": 8, "b*": -1, "C*": 8}, "sunlight_absorbed_by_an_opaque_piece_percent": 57, "daylight_through_a_10_nm_film_percent": 38, "width_of_hyperbolic_range_eV": 0.0, "absorption_of_a_small_sphere_in_water_um2_per_um3": {"400 to 700 nm": 13, "700 to 1350 nm": 2.9}, "mean_interband_ε2_from_800_to_2500_nm": 5.3}, "ground_state": {"method": "r²SCAN", "program": "dft", "energy_above_hull_meV_per_atom": 124, "magnetic_order": "none"}, "notes_on_the_results": {"notes": ["The free electrons' plasma energy is 3.16 eV (3.3 across c and 2.8 along c). The plasmon is given for light polarised across c, where the crystal conducts best. With the transitions between bands, the lowest plasmon lies at 0.75 eV, where that polarisation's ε₁ rises through zero and ε₂, with the free electrons' part, is 2.6. With such a loss a zero counts only if its width is under a fifth of its energy, and this one's width is 0.09 eV, which depends on the assumed damping. By axis, the lowest plasmons are: 0.75 eV across c and 0.68 eV along c.", "Up to 8 eV, the mean ε₂ of the transitions between bands has local peaks of 24 at 1.7 eV, 14 at 3.0 eV, 11 at 5.4 eV and 7.3 at 6.8 eV. For light polarised across c, the ε₂ of the transitions between bands first reaches 1 at 1.04 eV. It stays under 1 from the plasmon up to 1.04 eV, which is a clear window of 0.30 eV.", "At 633 nm, depending on the polarisation, it reflects 48% across c and 42% along c, a contrast of 6 points.", "Between 0.5 and 5 eV, a small sphere of it in water absorbs with its most prominent peak at 0.69 eV, where its cross-section for each volume is 18 μm² per μm³ and ε is −3.7 + 3.3i for the polarisation that absorbs most. By 5 eV that cross-section has risen further, to 43. The sphere's plasmon needs ε₁ near −3.5 and a small ε₂.", "From 4.30 eV to 4.64 eV, ε₁ is negative for one polarisation and positive for another, and that is the widest of several such stretches. But to count as hyperbolic it has to be larger in size than ε₂ in both, and no such range is 0.05 eV wide. Within that stretch it comes nearest at 4.44 eV, where ε is −1.4 + 9.5i across c and 5.2 + 9.5i along c.", "The remaining notes are on the crystal's structure and ground state.", "Another structure of this formula, one built by analogy with a form of LaAuSb, in space group P6_3/mmc, lies 31 meV per atom below the crystal."]}, "run_times": {"this_property": ["r²SCAN single point with independent-particle optics (3 atoms, 10×10×10 k-mesh, 57 bands, k·p interpolation between the k-points): 47 s on 4 vCPUs (Intel Xeon)."]}}